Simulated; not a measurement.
{"formula": "NiZn2Si2", "space_group": "C2/m", "property": "Bader charges", "method": {"name": "r²SCAN, with Bader's analysis of the density", "program": "our DFT code", "known_error": "In our tests on over 100 crystals, our DFT code's and VASP's mean charges of an element differed by 0.01 e in the median, and by about 0.3 e at most, in perchlorates, where our DFT code's match a calculation with all the electrons."}, "notes": ["Sites are numbered by element in the order of the structure's list, and are given only where an element's atoms differ by 0.05 e or more.", "A Bader charge is not an oxidation state: in a salt it's usually smaller, and in an alloy it also counts how the atoms share the space.", "Our own script averages the atoms' charges, and gives any maximum of the density on a bond between two like atoms of a non-metal or metalloid to those atoms.", "Electrons between the atoms, as in an electride, count as an atom's unless the density has a maximum there."], "values": {"mean_charges_e": {"Ni": -0.74, "Zn": 0.37, "Si": 0.0}, "charges_of_unlike_sites_e": {"Zn1": 0.42, "Zn2": 0.33, "Si1": -0.21, "Si2": 0.2}, "mean_basin_volumes_Å3": {"Ni": 13.3, "Zn": 13.0, "Si": 15.3}}, "structure": {"cell": {"a": 8.51, "b": 3.619, "c": 9.13, "beta": 96.87}, "sites": [["Ni", "4i", 0.1936, 0, 0.3152], ["Zn", "4i", 0.0951, 0, 0.6989], ["Zn", "4i", 0.4305, 0, 0.8511], ["Si", "4i", 0.2808, 0, 0.0857], ["Si", "4i", 0.3616, 0, 0.5361]], "relaxed_in": "r²SCAN", "starting_structure": "a calculated one from the Alexandria database"}, "ground_state": {"method": "r²SCAN", "program": "our DFT code", "energy_above_hull_meV_per_atom": 115, "magnetic_order": "none"}, "run_times": {"this_property": ["Our DFT code, r²SCAN single point with Bader charges (10 atoms, 768 k-points): 9 s on 16 vCPUs (AMD EPYC)."]}}